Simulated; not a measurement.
{"formula": "BaAcMnN4", "space_group": "P2_1/m", "property": "relaxed structure and formation energy", "method": {"name": "r²SCAN", "program": "dft", "known_error": "On compounds other than oxides and halides in our tests, it missed measured formation enthalpies by 0.06 eV per atom and volumes by 1.6% on average."}, "notes": ["A learned potential took the relaxation's first steps, and DFT finished it. No distortion of lower symmetry was looked for, except any that an order of spins or orbitals brings, so the crystal may be unstable against one.", "The values with spin–orbit coupling rest on a further run, with no atom moved. All the others leave it out.", "The hull is built from a list of measured and predicted phases of these elements, in the same method. Most of those were relaxed by a learned potential and then loosely by DFT, which in a few left the potential's cell as it was.", "In our tests the cohesive energies of 22 transition metals missed by 0.4 eV per atom on average, and a compound carries its elements' errors in proportion.", "A label such as N1 counts that element's sites, in the structure's order.", "Our list of phases has no other structure of this formula, so none was compared.", "Actinium has no stable isotope, so this crystal is radioactive.", "The gap in r²SCAN is typically 20 to 30% too narrow, by our tests."], "structure": {"cell": {"a": 5.99, "b": 5.569, "c": 7.705, "beta": 105.7}, "sites": [["Ba", "2e", 0.2259, 0.25, 0.4431], ["Mn", "2e", 0.7141, 0.25, 0.7984], ["Ac", "2e", 0.2639, 0.25, 0.9578], ["N", "2e", 0.8602, 0.25, 0.0197], ["N", "2e", 0.908, 0.25, 0.6752], ["N", "4f", 0.4573, 0.5085, 0.2432]], "relaxed_in": "r²SCAN", "before_relaxation": {"source": "a calculated one from the Alexandria database", "space_group": "P2_1/m", "cell": {"a": 6.062, "b": 5.606, "c": 7.72, "beta": 105.52}, "sites": [["Ba", "2e", 0.2287, 0.25, 0.4412], ["Mn", "2e", 0.7169, 0.25, 0.8026], ["Ac", "2e", 0.2623, 0.25, 0.954], ["N", "2e", 0.868, 0.25, 0.024], ["N", "2e", 0.9078, 0.25, 0.6743], ["N", "4f", 0.4561, 0.5071, 0.2362]]}}, "values": {"formation_energy_eV_per_atom": -0.89, "energy_above_hull_meV_per_atom": 51, "cohesive_energy_eV_per_atom": 4.88, "band_gap_eV": 1.35, "gap_is_direct": false, "least_direct_gap_eV": 1.52, "density_g_per_cm3": 6.38, "volume_Å3_per_atom": 17.67, "magnetic_order": "none", "formation_energy_with_spin_orbit_eV_per_atom": -0.889, "band_gap_with_spin_orbit_eV": 1.34, "least_direct_gap_with_spin_orbit_eV": 1.51, "dimensions_of_bonding": 3, "is_polar": false, "nearest_neighbours_Å": {"Mn–N": 1.67, "Ac–N": 2.59, "Ba–N": 2.74}, "neighbours": {"Ba": "8 N (7 at 2.74 to 2.97 and 1 at 3.40 Å) [1 more N at 3.99 Å]", "Mn": "4 N (2 at 1.67 and 2 at 1.69 Å) and 4 Ac (1 at 3.19, 1 at 3.25 and 2 at 3.34 Å) [MnN₄ tetrahedron]", "Ac": "8 N at 2.59 to 2.90 Å, 4 Mn (1 at 3.19, 1 at 3.25 and 2 at 3.34 Å), 2 Ba at 3.81 and 3.91 Å and 2 Ac at 3.90 Å [1 more N at 3.47 Å]", "N1": "1 Mn at 1.69 Å, 3 Ac (1 at 2.59 and 2 at 2.90 Å) and 1 Ba at 3.40 Å", "N2": "1 Mn at 1.69 Å, 1 Ac at 2.60 Å and 3 Ba (1 at 2.94 and 2 at 2.97 Å)", "N3": "1 Mn at 1.67 Å, 2 Ac at 2.62 and 2.90 Å and 2 Ba at 2.74 and 2.96 Å"}, "shortest_distances_of_other_pairs_Å": {"Ba–Mn": 3.42}, "lowest_mixture_of_other_formulas": [{"formula": "Ac2MnN4", "space_group": "Pnma", "share_of_atoms": 0.5, "formation_energy_eV_per_atom": -1.123, "structure_is_by_analogy": true}, {"formula": "BaMnN2", "space_group": "Cmce", "share_of_atoms": 0.286, "formation_energy_eV_per_atom": -0.817, "structure_is_from": "the Materials Project"}, {"formula": "BaN2", "space_group": "C2/c", "share_of_atoms": 0.214, "formation_energy_eV_per_atom": -0.68, "structure_is_from": "the Materials Project"}], "energy_above_that_mixture_meV_per_atom": 51}, "notes_on_the_results": {"notes": ["Through its 8 N, Ba shares faces with 2 Ac, edges with 4 Ba, 3 Mn and 2 Ac, and corners with 2 Ba, 2 Mn and 4 Ac. Through its 4 N, Mn shares edges with 3 Ba and 4 Ac, and corners with 2 Ba. Through its 8 N, Ac shares faces with 2 Ba, edges with 2 Ba, 4 Mn and 4 Ac, and corners with 4 Ba and 2 Ac.", "The formation energy is relative to bcc Ba, antiferromagnetic δ-Mn (lower in r²SCAN than its usual form), fcc Ac and N₂ molecules.", "No moments survive from a start with parallel spins.", "The band gap is indirect, from a point near k = (0.5, 0.38, −0.5) to Γ. The least direct gap lies at a point near k = (0.2, 0.07, 0). Here k is in the reciprocal axes of the conventional cell."]}, "run_times": {"relaxation_and_ground_state": ["The learned potential PET-OMat, first guess at the structure, which DFT may not use (14 atoms): 10 s on 4 vCPUs (Intel Xeon).", "r²SCAN single point, 3 runs (14 atoms): from 15 s (24 k-points) to 64 s (160 k-points) on 4 vCPUs (Intel Xeon), summing to 2.3 min.", "r²SCAN relaxation (14 atoms, 36 k-points, 11 steps): 2.8 min on 4 vCPUs (Intel Xeon).", "r²SCAN single point with band energies (14 atoms, 36 k-points, bands at 100 k-points): 7 s on 16 vCPUs (AMD EPYC).", "r²SCAN single point with band energies, 2 runs (14 atoms, 36 k-points): 22 s (bands at 15 k-points) and 39 s (bands at 24 k-points) on 4 vCPUs (Intel Xeon).", "r²SCAN+SOC single point with band energies (14 atoms, 24 k-points, bands at 16 k-points): 21 s on 16 vCPUs (AMD EPYC).", "Together these used 33 vCPU-minutes."]}}